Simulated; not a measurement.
{"formula": "La2NiIn8", "space_group": "P4/mmm", "property": "optical response and colour of a metal", "method": {"name": "r²SCAN", "program": "dft", "known_error": "In our tests on 21 metals, its reflectance near 633 nm missed the measured one by 4 percentage points in the median, but by 19 to 28 in copper, TiN and AuAl₂, and in an earlier test by 38 in VN."}, "notes": ["The spectrum is that of independent particles, without local fields or spin–orbit coupling. The free electrons' damping isn't calculated, but taken as 0.1 eV. The transitions between bands are smeared by 0.1 eV, and their lifetimes, which would smooth peaks and dips, are left out.", "A reflectance is a flat surface's at normal incidence, and the colour is that of its mirror reflection in daylight. They and ε are means over polarisations. The film is free-standing and has that mean ε, and the sunlight is AM1.5G. The sphere is far smaller than the wavelength, and a value for a range is a mean over photon energy.", "r²SCAN misplaces the f levels of La, so the transitions from or to them are unreliable.", "The lowest plasmon is taken as the first energy at which ε₁ rises through zero with an ε₂ under 2, or under 5 if that zero is sharp. The strongest peak of energy loss can lie far higher. Over 8 eV ε₁ often grazes zero, so the plasmon can be many eV wide, and another zero could have counted. Its energy hasn't been tested against measurement."], "structure": {"cell": {"a": 4.706, "c": 12.372}, "sites": [["La", "2g", 0, 0, 0.306], ["Ni", "1a", 0, 0, 0], ["In", "2e", 0, 0.5, 0.5], ["In", "2h", 0.5, 0.5, 0.3044], ["In", "4i", 0, 0.5, 0.1166]], "relaxed_in": "r²SCAN", "starting_structure": "a calculated one from the Alexandria database"}, "values": {"unscreened_plasma_energy_of_free_electrons_eV": 4.53, "least_unscreened_plasma_energy_over_polarisations_eV": 3.32, "polarisation_of_plasmon_and_onset": "across c", "lowest_plasmon_eV": 12.05, "interband_onset_eV": null, "reflectance_percent": {"450 nm": 65, "550 nm": 69, "633 nm": 67, "650 nm": 67}, "permittivity_at_633_nm": {"ε1": -11, "ε2": 28}, "interband_ε2": {"0.5 eV": 77, "0.75 eV": 50, "1 eV": 38, "1.25 eV": 36, "1.5 eV": 34, "2 eV": 27, "3 eV": 10, "5 eV": 7.7}, "plasmonic_quality_−ε1/ε2_at_633_nm": 0.4, "colour_CIELAB": {"L*": 86, "a*": -2, "b*": 3, "C*": 3}, "sunlight_absorbed_by_an_opaque_piece_percent": 32, "daylight_through_a_10_nm_film_percent": 18, "width_of_hyperbolic_range_eV": 0.0, "absorption_of_a_small_sphere_in_water_um2_per_um3": {"400 to 700 nm": 15, "700 to 1350 nm": 4.0}, "mean_interband_ε2_from_800_to_2500_nm": 44}, "ground_state": {"method": "r²SCAN", "program": "dft", "energy_above_hull_meV_per_atom": 8, "magnetic_order": "none"}, "notes_on_the_results": {"notes": ["The free electrons' plasma energy is 4.53 eV (5.0 across c and 3.3 along c). The plasmon is given for light polarised across c, where the crystal conducts best. With the transitions between bands, the lowest plasmon lies at 12.05 eV, where that polarisation's ε₁ rises through zero and ε₂, with the free electrons' part, is 0.32.", "For light polarised across c, the ε₂ of the transitions between bands is already over 1 at 0.3 eV, the lowest energy that is looked at, so no onset is given. A clear window, in which it stays under 1 just above the plasmon, is looked for only where the plasmon lies under 5 eV.", "At 633 nm, depending on the polarisation, it reflects 65% across c and 70% along c, a contrast of 4 points by the unrounded values.", "The absorption of a small sphere of it in water has no strong, clear peak between 0.5 and 5 eV, but rises to 70 μm² per μm³ by 5 eV. The sphere's plasmon needs ε₁ near −3.5 and a small ε₂."]}, "run_times": {"this_property": ["r²SCAN single point with independent-particle optics (11 atoms, 256 k-points, 128-point k-mesh for the optics, 180 bands, k·p interpolation between the k-points): 2.3 min on 4 vCPUs (AMD EPYC)."]}}